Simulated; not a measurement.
{"formula": "NaBa3PaO6", "space_group": "R-3c", "property": "refractive index and optical absorption", "method": {"name": "r²SCAN by independent particles, moved to HSE06's gap, without excitons, local fields, phonons or spin–orbit coupling", "program": "dft", "known_error": "In our tests on 54 crystals with direct gaps over 1.2 eV, it missed the refractive index measured below the gap by 3% on average, while Abbe numbers were about a quarter too high, and absorption near the edge was often only half the measured."}, "notes": ["If p, d or f levels of Pa form a band edge, spin–orbit coupling mixes them, which can brighten a weak or forbidden transition, though not one that parity forbids, and can shrink the spread between polarisations. r²SCAN misplaces the f levels of Pa, so the transitions from or to them are unreliable.", "The onsets share the error of HSE06's gap. In our three tests on gaps that end in an empty f level, HSE06 without spin–orbit coupling lay 0 to 1.1 eV above the measured optical gap.", "Coordinates of k are in the reciprocal axes of the conventional cell.", "The remaining notes are on the crystal's structure and ground state.", "Few compounds of Pa have been made, so a missing competing phase is likelier than usual.", "Where empty 5f levels set the gap, that in r²SCAN can be far narrower than a hybrid functional's, and we haven't tested it against measurement.", "With spin–orbit coupling a gap in r²SCAN is usually too narrow, so it needn't be nearer the real one than the gap without."], "caution": "Some of these results are doubtful; see the notes after them.", "values": {"refractive_index_at_long_wavelengths": 1.87, "electronic_permittivity": 3.5, "refractive_index_at_589_nm": 1.9, "birefringence_at_long_wavelengths": 0.004, "birefringence_at_589_nm": 0.004, "abbe_number": 43, "onset_of_direct_absorption_at_1_per_μm_eV": 5.66, "onset_above_band_gap_eV": 0.22, "onset_of_direct_absorption_at_10_per_μm_eV": 6.31, "direct_absorption_at_589_nm_per_μm": 0, "efficiency_of_an_ideal_solar_cell_0.5_μm_thick_by_direct_absorption_percent": 0.0}, "structure": {"cell": {"a": 10.667, "c": 12.235}, "sites": [["Na", "6a", 0, 0, 0.25], ["Ba", "18e", 0.3436, 0, 0.25], ["Pa", "6b", 0, 0, 0], ["O", "36f", 0.029, 0.1805, 0.3971]], "relaxed_in": "r²SCAN", "starting_structure": "a guess, made by putting other elements into another crystal's structure, and relaxing or resizing it with learned potentials"}, "ground_state": {"method": "r²SCAN", "program": "dft", "energy_above_hull_meV_per_atom": 0, "magnetic_order": "none"}, "notes_on_the_results": {"notes": ["Every transition is moved up by 1.56 eV, which makes the least direct gap 5.52 eV, as in HSE06. The band gap in HSE06 is 5.45 eV, and without phonons nothing is absorbed between the two.", "The transition across r²SCAN's least direct gap, at a point near k = (0.42, 0, 0.28), is forbidden or nearly so: its Kane energy 2|p|²/m is under 0.01 eV. The first transition at that point whose mean Kane energy is 1 eV or more lies 2.11 eV higher.", "Some polarisation reaches 1 per μm at 5.59 eV, but from 5.77 to 5.94 eV none does, and only at 5.98 eV do they all. By axis, it is first reached at 5.59 eV across c and 5.98 eV along c. In between, the strongest absorption falls back to 0.22 per μm, at 5.88 eV.", "Up to 13 eV, the mean ε₂, smoothed by 0.1 eV, has peaks of 3.3 at 6.8 eV, 4.1 at 7.7 eV, 6.4 at 8.7 eV and 4.0 at 10.9 eV.", "Spin–orbit coupling, which is left out, narrows the least direct gap by 0.27 eV, and may move the onsets by as much.", "A weaker band lies below the main absorption, and the onset at 1 per μm may be either's."]}, "run_times": {"this_property": ["HSE06 single point with band energies (22 atoms, 3×3×3 k-mesh, bands at 7 k-points): 3.8 min on 16 vCPUs (AMD EPYC).", "r²SCAN single point with independent-particle optics (22 atoms, 54 k-points, 222 bands, k·p interpolation between the k-points): 70 s on 4 vCPUs (AMD EPYC).", "r²SCAN single point with independent-particle optics (22 atoms, 54 k-points, 1 k-point for the optics, 97 empty bands): 25 s on 4 vCPUs (AMD EPYC).", "Together these used 67 vCPU-minutes."]}}